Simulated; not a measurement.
{"formula": "C12H20ClN5", "space_group": "P-1", "property": "Bader charges", "method": {"name": "r²SCAN+rVV10, with Bader's analysis of the density", "program": "our DFT code", "known_error": "In our tests on over 100 crystals, our DFT code's and VASP's mean charges of an element differed by 0.01 e in the median, and by about 0.3 e at most, in perchlorates, where our DFT code's match a calculation with all the electrons."}, "notes": ["Sites are numbered by element in the order of the structure's list, and are given only where an element's atoms differ by 0.05 e or more.", "A Bader charge is not an oxidation state: in a salt it's usually smaller, and in an alloy it also counts how the atoms share the space.", "Our own script averages the atoms' charges, and gives any maximum of the density on a bond between two like atoms of a non-metal or metalloid to those atoms.", "The remaining notes are on the crystal's structure and ground state.", "In a crystal of molecules, the gap in r²SCAN+rVV10 was typically 35 to 45% narrower than by G₀W₀ in our tests."], "structure": {"cell": {"a": 8.603, "b": 8.722, "c": 9.182, "alpha": 90.54, "beta": 110.04, "gamma": 94.83}, "sites": [["C", "2i", 0.0232, 0.138, 0.2204], ["C", "2i", 0.0651, 0.0231, 0.8281], ["C", "2i", 0.0602, 0.272, 0.4684], ["C", "2i", 0.0909, 0.3849, 0.6956], ["C", "2i", 0.219, 0.7802, 0.7276], ["C", "2i", 0.253, 0.0181, 0.8951], ["C", "2i", 0.3127, 0.9386, 0.778], ["C", "2i", 0.317, 0.3333, 0.6463], ["C", "2i", 0.3492, 0.8622, 0.3569], ["C", "2i", 0.378, 0.4148, 0.1723], ["C", "2i", 0.4123, 0.5871, 0.1592], ["C", "2i", 0.4312, 0.7147, 0.4094], ["H", "2i", -0.0002, 0.2104, 0.119], ["H", "2i", 0.0188, 0.0765, 0.9114], ["H", "2i", 0.0323, 0.0931, 0.7256], ["H", "2i", 0.1568, 0.1355, 0.2748], ["H", "2i", 0.248, 0.7052, 0.8271], ["H", "2i", 0.2523, 0.7249, 0.6373], ["H", "2i", 0.2852, 0.9537, 1.0021], ["H", "2i", 0.2587, 0.8473, 0.2394], ["H", "2i", 0.2926, 0.009, 0.6761], ["H", "2i", 0.3152, 0.1344, 0.9261], ["H", "2i", 0.2822, 0.8934, 0.4328], ["H", "2i", 0.296, 0.3642, 0.0604], ["H", "2i", 0.296, 0.6414, 0.1215], ["H", "2i", 0.3184, 0.3912, 0.2584], ["H", "2i", 0.3369, 0.6226, 0.4107], ["H", "2i", 0.4458, 0.9255, 0.8272], ["H", "2i", 0.4416, 0.957, 0.3599], ["H", "2i", 0.473, 0.6094, 0.0741], ["H", "2i", 0.4941, 0.3603, 0.2061], ["H", "2i", 0.4777, 0.2686, 0.4741], ["N", "2i", 0.0155, 0.6689, 0.4381], ["N", "2i", 0.04, 0.7905, 0.67], ["N", "2i", 0.2248, 0.2698, 0.5066], ["N", "2i", 0.2534, 0.3939, 0.7491], ["N", "2i", 0.4835, 0.3373, 0.6925], ["Cl", "2i", 0.0007, 0.4527, 0.8261]], "relaxed_in": "r²SCAN+rVV10", "starting_structure": "a measured one from the Crystallography Open Database"}, "values": {"mean_charges_e": {"C": 0.51, "H": 0.03, "N": -1.28, "Cl": -0.25}, "charges_of_unlike_sites_e": {"C1": 0.35, "C2": 0.02, "C3": 1.63, "C4": 1.43, "C5": 0.35, "C6": 0.02, "C7": 0.02, "C8": 1.63, "C9": -0.01, "C10": -0.03, "C11": 0.37, "C12": 0.36, "H1": 0.01, "H2": 0.0, "H3": 0.01, "H4": 0.07, "H5": 0.03, "H6": 0.07, "H7": -0.02, "H8": 0.0, "H9": 0.01, "H10": 0.01, "H11": 0.03, "H12": 0.03, "H13": 0.02, "H14": 0.02, "H15": 0.04, "H16": 0.01, "H17": 0.01, "H18": 0.06, "H19": 0.01, "H20": 0.06}, "mean_basin_volumes_Å3": {"C": 7.6, "H": 6.6, "N": 13.5, "Cl": 27.5}}, "ground_state": {"method": "r²SCAN+rVV10", "program": "our DFT code", "energy_above_hull_meV_per_atom": 157, "magnetic_order": "none"}, "notes_on_the_results": {"notes": ["The remaining notes are on the crystal's structure and ground state.", "Its volume ends 5% smaller than in the measured structure from which it began. The calculation leaves out thermal and zero-point expansion."]}, "run_times": {"this_property": ["Our DFT code, r²SCAN+rVV10 single point with Bader charges (76 atoms, 75 k-points): 28 s on 16 vCPUs (AMD EPYC)."]}}